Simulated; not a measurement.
{"formula": "Sc4AgZn2Ga", "space_group": "R-3m", "property": "optical response and colour of a metal", "method": {"name": "r²SCAN", "program": "dft", "known_error": "In our tests on 21 metals, its reflectance near 633 nm missed the measured one by 4 percentage points in the median, but by 19 to 28 in copper, TiN and AuAl₂, and in an earlier test by 38 in VN."}, "notes": ["The spectrum is that of independent particles, without local fields or spin–orbit coupling. The free electrons' damping isn't calculated, but taken as 0.1 eV. The transitions between bands are smeared by 0.1 eV, and their lifetimes, which would smooth peaks and dips, are left out.", "A reflectance is a flat surface's at normal incidence, and the colour is that of its mirror reflection in daylight. They and ε are means over polarisations. The film is free-standing and has that mean ε, and the sunlight is AM1.5G. The sphere is far smaller than the wavelength, and a value for a range is a mean over photon energy. The dip is the lowest clear local minimum from 390 to 750 nm, and its place is only rough.", "The lowest plasmon is taken as the first energy at which ε₁ rises through zero with an ε₂ under 2, or under 5 if that zero is sharp. The strongest peak of energy loss can lie far higher. Over 8 eV ε₁ often grazes zero, so the plasmon can be many eV wide, and another zero could have counted. Its energy hasn't been tested against measurement."], "values": {"unscreened_plasma_energy_of_free_electrons_eV": 3.77, "least_unscreened_plasma_energy_over_polarisations_eV": 3.62, "polarisation_of_plasmon_and_onset": "none, as they are those of the mean ε", "lowest_plasmon_eV": 13.0, "interband_onset_eV": null, "reflectance_percent": {"450 nm": 48, "550 nm": 47, "633 nm": 49, "650 nm": 49}, "permittivity_at_633_nm": {"ε1": 2.2, "ε2": 17}, "dip_in_reflectance": {"wavelength_nm": 510, "reflectance_percent": 46}, "interband_ε2": {"0.5 eV": 28, "0.75 eV": 11, "1 eV": 12, "1.25 eV": 16, "1.5 eV": 17, "2 eV": 16, "3 eV": 13, "5 eV": 7.4}, "colour_CIELAB": {"L*": 74, "a*": 2, "b*": 0, "C*": 2}, "sunlight_absorbed_by_an_opaque_piece_percent": 48, "daylight_through_a_10_nm_film_percent": 29, "width_of_hyperbolic_range_eV": 0.0, "absorption_of_a_small_sphere_in_water_um2_per_um3": {"400 to 700 nm": 17, "700 to 1350 nm": 7.6}, "mean_interband_ε2_from_800_to_2500_nm": 15}, "structure": {"cell": {"a": 4.746, "c": 23.266}, "sites": [["Sc", "6c", 0, 0, 0.1267], ["Sc", "6c", 0, 0, 0.3766], ["Ag", "3a", 0, 0, 0], ["Zn", "6c", 0, 0, 0.2522], ["Ga", "3b", 0, 0, 0.5]], "relaxed_in": "r²SCAN", "starting_structure": "a calculated one from the Alexandria database"}, "ground_state": {"method": "r²SCAN", "program": "dft", "energy_above_hull_meV_per_atom": 17, "magnetic_order": "none"}, "notes_on_the_results": {"notes": ["The free electrons' plasma energy is 3.77 eV (3.8 across c and 3.6 along c). The mean ε₁ first rises through zero at 1.05 eV, but with an ε₂ of 14 that is too damped to count as a plasmon. The lowest zero that is sharp, or has little loss, is the plasmon at 13.00 eV.", "Up to 8 eV, the mean ε₂ of the transitions between bands has local peaks of 17 at 1.4 eV, 9.8 at 4.2 eV and 9.8 at 5.7 eV. It is already over 1 at 0.3 eV, the lowest energy that is looked at, so no onset is given. A clear window, in which it stays under 1 just above the plasmon, is looked for only where the plasmon lies under 5 eV.", "The absorption of a small sphere of it in water has no strong, clear peak between 0.5 and 5 eV, but rises to 57 μm² per μm³ by 5 eV. The sphere's plasmon needs ε₁ near −3.5 and a small ε₂.", "From 4.28 eV to 4.49 eV, ε₁ is negative for one polarisation and positive for another, and that is the widest of several such stretches. But to count as hyperbolic it has to be larger in size than ε₂ in both, and no such range is 0.05 eV wide. Within that stretch it comes nearest at 4.33 eV, where ε is 0.63 + 9.3i across c and −0.65 + 10i along c."]}, "run_times": {"this_property": ["r²SCAN single point with independent-particle optics (8 atoms, 500 k-points, 116 bands, k·p interpolation between the k-points): 78 s on 4 vCPUs (AMD EPYC)."]}}